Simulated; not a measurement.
{"material": "YPtAl", "space_group": "Pnma (62)", "method": "Plane-wave PAW DFT in our DFT code, on a perfect, fully ordered crystal, which may really be disordered, or stable only at another pressure or temperature. The main method, r²SCAN, relaxed it at 0 K within its space group, and searched its primitive cell for a lower electronic or magnetic state. Its Fermi surface is in r²SCAN, PBEsol, LAK (the meta-GGA of Lebeda, Aschebrock and Kümmel), HSE06 and r²SCAN with spin–orbit coupling, all from that structure and any moments, with no further search. Spin–orbit coupling is left out unless it's named. The interpolated bands were cut into sheets at a row of energies, for a thermal mean at 295 K, and Chambers's formula was summed over the electrons' semiclassical orbits on them, without magnetic breakdown. Except in any section on phonons, the scattering isn't calculated. Every state is assumed to have either the same mean free path λ or the same relaxation time, whose size then cancels from the weak-field Hall coefficient. In r²SCAN with spin–orbit coupling the sheets are the program's coarser ones, since the run with the usual ones failed. The Hall tensors for assumed scattering in r²SCAN with spin–orbit coupling, at 295 K, and any bands' parts of them, come instead from further runs, in which our own code summed the weak-field limit of Chambers's formula over the sheets' triangles, with no orbits. Those sheets were cut at the usual accuracy.", "definitions": "The Hall tensor R is that of E = (R B) × J, and is negative for electrons. Its mean is a third of its trace. The Hall density is 1/|eR|, from that mean, and counts the carriers only for a single round pocket. ρλ is the resistivity times an equal path, and its mean is that of the mean conductivity. The Hall mobility is the size of the mean R over the mean resistivity, so in an anisotropic metal it mixes directions. It's left out where the anisotropy is extreme, or puts it above the mobility for every choice of axes. The ballistic conductance is per area of the named plane. x lies along a, y in the plane of a and b, and z at right angles to both.", "tests": "Our tests, as shares of a Hall tensor's largest component (or of 0.5e-10 m³/C, if that is more), for assumed scattering: in the main method, finer meshes and sheets moved about 4,000 metals' tensors at 0 K by a median 0.3%, about one in 100 by over 10%, and the worst by 56%. Our own sum over the triangles stands in for the orbits where the usual sheets failed, where ρλ differs over tenfold between directions, or where the tensors at 0 and 295 K lie very far apart. In PBEsol, VASP with BoltzTraP2 repeated 131 cells of up to 8 atoms within a median 2.5% for equal paths and 5% for equal times, though a tenth were over about 20% off, and the worst 73%. The finer settings moved the mean transverse magnetoresistance at 100 T nm by a median 0.3% of itself and up to 20%, where it's over 0.001%. HSE06's k-mesh is twice as coarse as the others', and neither it nor the phonons' meshes were tested.", "lab_check": "Our Hall coefficients missed their lab check, which was fixed beforehand for equal paths. In 15 nonmagnetic compounds at room temperature, two of them silicides and none an aluminide, the main method's differed from the measured ones by a median 59%, with one sign wrong, and 5 of 14 elements' signs were wrong too. For equal times the compounds' differed by 57%, with no sign wrong. With the phonons' own scattering they differed by 39%, with no sign wrong, in the 14 that gave a value. Most of the measurements are of films or were read off figures, and three doubtful ones were left out. Other studies of three of our worst misses, which we looked for only afterwards, differ from those used by up to tenfold and lie nearer to ours, so these figures may overstate our errors up to twofold.", "series": ["Crystals in Pnma with 4 Al, 4 Pt and 4 X in the primitive cell: Hall coefficients", "Crystals in Pnma with 4 Al, 4 Y and 4 X in the primitive cell: Hall coefficients", "Crystals in Pnma with 4 Pt, 4 Y and 4 X in the primitive cell: Hall coefficients"], "doubts": ["Some of these results are doubtful; see the notes after them."], "with_the_phonons'_scattering": "Its phonons weren't calculated, so its stability is unchecked too.", "Hall_coefficient_at_295_K_for_assumed_scattering_1e-10_m3_C": {"r²SCAN": {"equal_mean_free_paths": {"field along a": -0.951, "field along b": -4.46, "field along c": 2.45, "mean": -0.987}, "equal_relaxation_times": {"field along a": 4.24, "field along b": -2.95, "field along c": 4.22, "mean": 1.84}}, "PBEsol": {"equal_mean_free_paths": {"field along a": 0.257, "field along b": -2.75, "field along c": 1.53, "mean": -0.321}, "equal_relaxation_times": {"field along a": 3.64, "field along b": 0.779, "field along c": 4.39, "mean": 2.93}}, "LAK": {"equal_mean_free_paths": {"field along a": -1.35, "field along b": -4.54, "field along c": 2.71, "mean": -1.06}, "equal_relaxation_times": {"field along a": 4.33, "field along b": -4.52, "field along c": 4.01, "mean": 1.27}}, "HSE06": {"equal_mean_free_paths": {"field along a": -1.9, "field along b": -3.92, "field along c": 3.14, "mean": -0.892}, "equal_relaxation_times": {"field along a": 3.97, "field along b": -0.78, "field along c": 4.26, "mean": 2.48}}, "r²SCAN with spin–orbit coupling": {"equal_mean_free_paths": {"field along a": 0.596, "field along b": -2.67, "field along c": 1.56, "mean": -0.173}, "equal_relaxation_times": {"field along a": 4.41, "field along b": -0.513, "field along c": 4.54, "mean": 2.81}}}, "its_mean_for_equal_paths": {"sign": "All 5 methods with a value have it negative, though they share that assumption.", "range_across_methods_1e-10_m3_C": 0.887, "as_percent_of_their_mean_size": 130.0, "equal_times_give_the_opposite_sign_in": ["r²SCAN", "PBEsol", "LAK", "HSE06", "r²SCAN with spin–orbit coupling"]}, "by_band_in_r²SCAN_for_equal_paths": {"about": "The bands near the Fermi level, upwards in energy, but for those with next to no part. Two that a screw axis sticks together on a face of the zone count as one.", "bands": [{"percent_of_the_conductivity": 5.3, "part_of_the_mean_Hall_coefficient_1e-10_m3_C": 1.27}, {"percent_of_the_conductivity": 48.0, "part_of_the_mean_Hall_coefficient_1e-10_m3_C": 1.37}, {"percent_of_the_conductivity": 46.6, "part_of_the_mean_Hall_coefficient_1e-10_m3_C": -3.57}, {"percent_of_the_conductivity": 0.1, "part_of_the_mean_Hall_coefficient_1e-10_m3_C": -0.061}]}, "magnetoresistance": {"about": "The rise of the resistivity in a field, in % and to no finer than 0.001, for equal paths. It depends only on the field times the path. A mean is over fields and currents along x, y and z. These values have no lab check.", "transverse_mean": {"r²SCAN": {"100 T nm": 2.1, "1000 T nm": 46.0}, "PBEsol": {"100 T nm": 2.2, "1000 T nm": 47.0}, "LAK": {"100 T nm": 2.0, "1000 T nm": 45.0}, "HSE06": {"100 T nm": 2.2, "1000 T nm": 45.0}, "r²SCAN with spin–orbit coupling": {"100 T nm": 2.3, "1000 T nm": 53.0}}, "longitudinal_mean": {"r²SCAN": {"100 T nm": 0.91, "1000 T nm": 15.0}, "PBEsol": {"100 T nm": 0.91, "1000 T nm": 15.0}, "LAK": {"100 T nm": 0.88, "1000 T nm": 14.0}, "HSE06": {"100 T nm": 0.84, "1000 T nm": 13.0}, "r²SCAN with spin–orbit coupling": {"100 T nm": 0.65, "1000 T nm": 12.0}}, "in_r²SCAN_at_100_T_nm": {"field along x": {"current along x": 0.91, "current along y": 0.91, "current along z": 2.4}, "field along y": {"current along x": 2.9, "current along y": 0.57, "current along z": 1.5}, "field along z": {"current along x": 3.5, "current along y": 1.3, "current along z": 1.2}}}, "Fermi_surface": {"r²SCAN": {"rho_lambda_1e-16_ohm_m2": {"along a": 17.0, "along b": 16.6, "along c": 25.2, "mean": 18.9}, "mean_speed_1e5_m_s": 4.93, "ballistic_conductance_1e15_S_m2": {"(001)": 0.314, "(100)": 0.399, "(010)": 0.418, "(110)": 0.431, "(101)": 0.392, "(011)": 0.4, "(111)": 0.418}}, "PBEsol": {"rho_lambda_1e-16_ohm_m2": {"along a": 16.6, "along b": 16.2, "along c": 26.4, "mean": 18.7}, "mean_speed_1e5_m_s": 4.66, "ballistic_conductance_1e15_S_m2": {"(001)": 0.308, "(100)": 0.41, "(010)": 0.429, "(110)": 0.439, "(101)": 0.394, "(011)": 0.406, "(111)": 0.424}}, "LAK": {"rho_lambda_1e-16_ohm_m2": {"along a": 17.4, "along b": 16.7, "along c": 24.8, "mean": 19.0}, "mean_speed_1e5_m_s": 5.03, "ballistic_conductance_1e15_S_m2": {"(001)": 0.315, "(100)": 0.391, "(010)": 0.414, "(110)": 0.427, "(101)": 0.39, "(011)": 0.399, "(111)": 0.416}}, "HSE06": {"rho_lambda_1e-16_ohm_m2": {"along a": 17.6, "along b": 17.2, "along c": 26.4, "mean": 19.6}, "mean_speed_1e5_m_s": 5.85, "ballistic_conductance_1e15_S_m2": {"(001)": 0.297, "(100)": 0.379, "(010)": 0.399, "(110)": 0.414, "(101)": 0.378, "(011)": 0.387, "(111)": 0.405}}, "r²SCAN with spin–orbit coupling": {"rho_lambda_1e-16_ohm_m2": {"along a": 18.3, "along b": 17.4, "along c": 36.7, "mean": 21.5}, "mean_speed_1e5_m_s": 4.5, "ballistic_conductance_1e15_S_m2": {"(001)": 0.238, "(100)": 0.365, "(010)": 0.393, "(110)": 0.397, "(101)": 0.334, "(011)": 0.361, "(111)": 0.373}}}, "at_0_K": {"Hall_coefficient_1e-10_m3_C": {"r²SCAN": {"equal_mean_free_paths": {"field along a": -1.43, "field along b": -5.79, "field along c": 2.54, "mean": -1.56}, "equal_relaxation_times": {"field along a": 4.14, "field along b": -5.85, "field along c": 4.23, "mean": 0.839}}}, "largest_change_of_a_component_with_finer_meshes_and_sheets_in_r²SCAN": {"equal_mean_free_paths": {"1e-10_m3_C": 0.014, "percent_of_the_largest_component": 0.2}, "equal_relaxation_times": {"1e-10_m3_C": 0.006, "percent_of_the_largest_component": 0.1}}}, "copper_calculated_likewise": {"Hall_coefficient_at_295_K_1e-10_m3_C": {"with_the_phonons'_scattering": {"r²SCAN": -0.399, "PBEsol": -0.389, "RPBE": -0.477}, "equal_mean_free_paths": {"r²SCAN": -0.357, "PBEsol": -0.358, "LAK": -0.35, "HSE06": -0.375}, "equal_relaxation_times": {"r²SCAN": -0.452, "PBEsol": -0.453, "LAK": -0.444, "HSE06": -0.472}}, "transverse_magnetoresistance_at_100_T_nm_percent": {"r²SCAN": 0.027, "PBEsol": 0.027, "LAK": 0.027, "HSE06": 0.028}}, "structure_in_r²SCAN": {"conventional_cell": {"lengths_A": [6.92, 4.4175, 7.6984], "angles_deg": [90.0, 90.0, 90.0]}, "primitive_vectors_A": [[6.92, 0.0, 0.0], [0.0, 4.4175, 0.0], [0.0, 0.0, 7.6984]], "fractional_sites": [["Y", 0.0262, 0.25, 0.183], ["Y", 0.4738, 0.75, 0.683], ["Y", 0.9738, 0.75, 0.817], ["Y", 0.5262, 0.25, 0.317], ["Pt", 0.2758, 0.25, 0.8858], ["Pt", 0.2242, 0.75, 0.3858], ["Pt", 0.7242, 0.75, 0.1142], ["Pt", 0.7758, 0.25, 0.6142], ["Al", 0.1466, 0.25, 0.5655], ["Al", 0.3534, 0.75, 0.0655], ["Al", 0.8534, 0.75, 0.4345], ["Al", 0.6466, 0.25, 0.9345]]}, "notes_on_the_results": {"doubts": ["In HSE06 the program warned of a possible lower state, with a gap or unpaired spins, though true metals can get that warning too. None was searched for.", "The mean Hall coefficient's sign depends on the scattering: r²SCAN's for equal paths is the opposite of that for equal times, and so may be wrong.", "In r²SCAN its bands' parts of the mean Hall coefficient for equal paths nearly cancel, so unequal scattering could change even its sign."]}, "run_times": ["r²SCAN relaxation of the crystal, with a search for lower electronic states, in our DFT code (12 atoms): 145 s on 32 vCPUs (AMD EPYC).", "r²SCAN Fermi sheets at 295 K, with their orbits in a magnetic field, in our DFT code (12 atoms): 669 s on 16 vCPUs (AMD EPYC 9755).", "r²SCAN Fermi sheets at 0 K, with their orbits in a magnetic field, in our DFT code, 2 runs (12 atoms): 90 to 167 s each on 16 vCPUs (AMD EPYC, Intel Xeon).", "PBEsol Fermi sheets at 295 K, with their orbits in a magnetic field, in our DFT code (12 atoms): 612 s on 16 vCPUs (Intel Xeon).", "LAK Fermi sheets at 295 K, with their orbits in a magnetic field, in our DFT code (12 atoms): 351 s on 16 vCPUs (Intel Xeon).", "HSE06 Fermi sheets at 295 K, with their orbits in a magnetic field, in our DFT code (12 atoms): 205 s on 16 vCPUs (AMD EPYC).", "r²SCAN with spin–orbit coupling Fermi sheets at 295 K, with their orbits in a magnetic field, in our DFT code, in which at least one calculation stopped for want of memory: 549 s on 16 vCPUs (Intel Xeon).", "r²SCAN with spin–orbit coupling Fermi sheets at 295 K, with their orbits in a magnetic field, in our DFT code (12 atoms): 168 s on 16 vCPUs (Intel Xeon).", "r²SCAN with spin–orbit coupling Fermi sheets at 295 K, for the sum over their triangles, in our DFT code, 2 runs (12 atoms): 320 to 526 s each on 16 vCPUs (AMD EPYC, Intel Xeon)."]}